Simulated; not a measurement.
{"formula": "CaAu2Zn2", "space_group": "P4/nmm", "property": "relaxed structure and formation energy", "method": {"name": "r²SCAN", "program": "our DFT code", "known_error": "On alloys and other crystals with few anions or none in our tests, it missed measured formation enthalpies by 0.05 eV per atom and volumes by 1.5% on average. Its competing phases and elements may have used any of our builds. Put on one zero, their energies agreed within 0.13 meV per atom in nine of ten, but about one magnetic run in fifty ended in another state."}, "notes": ["A learned potential took the relaxation's first steps, and DFT finished it. No distortion of lower symmetry was looked for, except any that an order of spins or orbitals brings, so the crystal may be unstable against one.", "The values with spin–orbit coupling rest on a further run, with no atom moved. All the others leave it out. In our tests on six compounds, our DFT code and VASP differed by 0.01 eV per atom on average in the coupling's effect on the formation energy.", "The hull is built from a list of measured and predicted phases of these elements, in the same method. Most of those were relaxed by a learned potential and then loosely by DFT, which in a few left the potential's cell as it was.", "In our tests the cohesive energies of 22 transition metals missed by 0.4 eV per atom on average, and a compound carries its elements' errors in proportion.", "The states at the Fermi level are averaged over about 0.1 eV.", "A label such as Au1 counts that element's sites, in the structure's order.", "The formation energy is relative to fcc Ca, fcc Au and hcp Zn."], "structure": {"origin_choice": 2, "cell": {"a": 4.286, "c": 10.89}, "sites": [["Ca", "2c", 0.25, 0.25, 0.2471], ["Au", "2a", 0.75, 0.25, 0], ["Au", "2c", 0.25, 0.25, 0.6373], ["Zn", "2b", 0.75, 0.25, 0.5], ["Zn", "2c", 0.25, 0.25, 0.8671]], "relaxed_in": "r²SCAN", "before_relaxation": {"source": "a calculated one from the Alexandria database", "space_group": "P4/nmm", "origin_choice": 2, "cell": {"a": 4.454, "c": 10.534}, "sites": [["Ca", "2c", 0.25, 0.25, 0.2451], ["Au", "2a", 0.75, 0.25, 0], ["Au", "2c", 0.25, 0.25, 0.6326], ["Zn", "2b", 0.75, 0.25, 0.5], ["Zn", "2c", 0.25, 0.25, 0.8712]]}}, "values": {"formation_energy_eV_per_atom": -0.523, "energy_above_hull_meV_per_atom": 24, "cohesive_energy_eV_per_atom": 2.9, "band_gap_eV": 0.0, "states_at_fermi_level_per_eV_per_atom": 0.36, "unenhanced_sommerfeld_coefficient_mJ_per_K2_per_mol_of_atoms": 0.86, "density_g_per_cm3": 9.38, "volume_Å3_per_atom": 20.0, "magnetic_order": "none", "formation_energy_with_spin_orbit_eV_per_atom": -0.536, "band_gap_with_spin_orbit_eV": 0.0, "states_at_fermi_level_with_spin_orbit_per_eV_per_atom": 0.36, "dimensions_of_bonding": 3, "is_polar": false, "nearest_neighbours_Å": {"Au–Zn": 2.5, "Ca–Zn": 3.28}, "neighbours": {"Ca": "8 Zn (4 at 3.28 and 4 at 3.49 Å) and 8 Au (4 at 3.28 and 4 at 3.44 Å)", "Au1": "4 Zn at 2.59 Å, 4 Au at 3.03 Å and 4 Ca at 3.44 Å [distorted cuboctahedron]", "Au2": "5 Zn (1 at 2.50 and 4 at 2.61 Å) and 4 Ca at 3.28 Å", "Zn1": "4 Au at 2.61 Å, 4 Zn at 3.03 Å and 4 Ca at 3.49 Å [distorted cuboctahedron]", "Zn2": "5 Au (1 at 2.50 and 4 at 2.59 Å) and 4 Ca at 3.28 Å"}, "lowest_mixture_of_other_formulas": [{"formula": "CaAu2Zn", "space_group": "Pnma", "share_of_atoms": 0.533, "formation_energy_eV_per_atom": -0.64, "structure_is_from": "OQMD"}, {"formula": "CaAu2Zn4", "space_group": "P4_2/mnm", "share_of_atoms": 0.467, "formation_energy_eV_per_atom": -0.439, "structure_is_from": "Alexandria"}], "energy_above_that_mixture_meV_per_atom": 23}, "notes_on_the_results": {"notes": ["The crystal lies 24 meV per atom above another structure of this formula, one from OQMD in space group I4/mmm. That structure has a formation energy of −0.547 eV per atom and 19.9 Å³ per atom, and is listed with 5 atoms in its primitive cell. On its own mesh of k-points, that structure's gap is zero in r²SCAN.", "No lower state came from starting with parallel spins."]}, "run_times": {"relaxation_and_ground_state": ["The learned potential PET-MAD, first guess at the structure, which DFT may not use (10 atoms): 12 s on 4 vCPUs (Intel Xeon).", "Our DFT code, r²SCAN single point, 5 runs (10 atoms): from 10 s (75 k-points, spin-polarised) to 21 s (432 k-points) on 4 vCPUs (AMD EPYC), summing to 75 s.", "Our DFT code, r²SCAN relaxation (10 atoms, 196 k-points, 6 steps): 10 s on 16 vCPUs (AMD EPYC).", "Our DFT code, r²SCAN single point with band energies (10 atoms, 256 k-points, bands at 121 k-points): 13 s on 16 vCPUs (AMD EPYC).", "Our DFT code, r²SCAN single point with density of states (10 atoms, 147 k-points, 1,176-point k-mesh for the density of states): 11 s on 16 vCPUs (AMD EPYC).", "Our DFT code, r²SCAN+SOC single point with density of states (10 atoms, 147 k-points, 1,176-point k-mesh for the density of states): 37 s on 16 vCPUs (AMD EPYC).", "Together these used 25 vCPU-minutes."]}}